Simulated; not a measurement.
{"formula": "Y4InSi", "space_group": "P2_1/m", "property": "electric field gradients and quadrupole couplings", "method": {"name": "r²SCAN", "program": "dft", "known_error": "These runs use the DFT code's usual PAW data, as the ground state did."}, "notes": ["The gradients are for atoms at rest. Vzz is the tensor's principal value of largest size. A coupling is the size of eQVzz/h, for the isotope's tabulated quadrupole moment Q (Stone, IAEA, INDC(NDS)-0833, 2021). A site's number counts its element's sites in the structure's order.", "Spin–orbit coupling is left out, which can move the gradients at and beside In. In our tests it moved some heavy elements' by next to nothing, and Bi's in Bi₂Se₃ by over half.", "The gradients are those of the magnetic state, whose order, uneven filling of the orbitals or slight distortion can give a site a gradient or an asymmetry that the structure's symmetry forbids. Where it makes a site's atoms differ, the largest is given. An NQR line leaves out the hyperfine field of that order, which would split it."], "caution": "Some of these results are doubtful; see the notes after them.", "structure": {"cell": {"a": 5.767, "b": 6.728, "c": 8.586, "beta": 99.72}, "sites": [["Y", "2e", 0.1515, 0.25, 0.0534], ["Y", "2e", 0.8076, 0.25, 0.6383], ["Y", "4f", 0.331, 0.5085, 0.746], ["In", "2e", 0.2348, 0.25, 0.4201], ["Si", "2e", 0.6507, 0.25, 0.9605]], "relaxed_in": "r²SCAN", "starting_structure": "a calculated one from the Alexandria database"}, "values": {"sites": {"Y1": {"Vzz_1e21_V_per_m2": 8.78, "asymmetry": 0.27}, "Y2": {"Vzz_1e21_V_per_m2": -2.63, "asymmetry": 0.59}, "Y3": {"Vzz_1e21_V_per_m2": -4.3, "asymmetry": 0.55}, "In": {"Vzz_1e21_V_per_m2": 6.87, "asymmetry": 0.99, "isotope": "115In", "quadrupole_coupling_size_MHz": 128, "highest_NQR_line_MHz": 19.6}, "Si": {"Vzz_1e21_V_per_m2": 2.76, "asymmetry": 0.76}}}, "ground_state": {"method": "r²SCAN", "program": "dft", "energy_above_hull_meV_per_atom": 61, "magnetic_order": "ferromagnetic", "kind_of_order_is_decided_in_this_method": false}, "notes_on_the_results": {"notes": ["By Löwdin's projections in the DFT code, In's p orbital along the axis of Vzz holds 0.90 electrons, and the two across it 0.94 each on average. These counts move charge from anions to cations, so they compare only between sites with like neighbours, and to about 0.03 electron. In our tests an imbalance of under 0.2 electron followed the gradient poorly.", "At Y1, Y2, Y3 and Si, a coarser mesh of k-points may change the gradient by up to a quarter, or by 0.04 × 10²¹ V/m² where it is small.", "Where the asymmetry is near 1, Vzz's sign and axis say little.", "The remaining notes are on the crystal's structure and ground state.", "The magnetic order is undecided, since a rougher run with opposed spins, which are slight within the atomic spheres, ended near or below parallel spins and wasn't followed up. DFT often gives a metal weak moments that the real one lacks, so this one's may not be real."]}, "run_times": {"this_property": ["r²SCAN single point with electric field gradients (12 atoms, 588 k-points, spin-polarised): 3.1 min on 16 vCPUs (Intel Xeon).", "r²SCAN single point with electric field gradients on a coarser k-mesh as a check (12 atoms, 280 k-points, spin-polarised): 65 s on 16 vCPUs (Intel Xeon).", "r²SCAN single point, 2 runs (12 atoms, 280 k-points, spin-polarised): 53 to 90 s each on 16 vCPUs (AMD EPYC).", "Together these used 1.8 vCPU-hours."]}}